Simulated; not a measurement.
{"formula": "PbHfO3", "space_group": "Pbam", "property": "a first look at the mean thermal expansion and, from orthorhombic up, each axis's", "method": {"name": "quasi-harmonic phonons in a learned potential, starting from the crystal as relaxed in r²SCAN", "program": "the learned potential PET-OMat", "settings": {"potential": "PET-OMat"}, "run_in": "PET-OMat", "in_general": "The potential, not DFT, relaxes the crystal, whose phonons are calculated with it pulled and pushed. Grüneisen's relation gives the expansion, at the volume of 0 K. A potential's phonons can change erratically with strain. Which axis expands most is often wrong. The potential gives the forces and stresses. Our own scripts relax the crystal and take its compliance and force constants by finite differences, phonopy interpolates those, and the scripts sum over the modes."}, "values": {"mean_linear_thermal_expansion_at_300_K_by_a_learned_potential_in_10⁻⁶/K": null, "mean_linear_thermal_expansion_from_300_to_1000_K_by_a_learned_potential_in_10⁻⁶/K": null, "mean_Grüneisen_parameter_at_300_K_by_a_learned_potential": null, "thermal_pressure_coefficient_at_300_K_by_a_learned_potential_in_MPa/K": null, "Reuss_bulk_modulus_at_300_K_by_a_learned_potential_in_GPa": null, "heat_capacity_at_constant_pressure_at_300_K_by_a_learned_potential_in_J/(K·mol_of_atoms)": null, "thermal_expansion_along_a_at_300_K_by_a_learned_potential_in_10⁻⁶/K": null, "thermal_expansion_along_b_at_300_K_by_a_learned_potential_in_10⁻⁶/K": null, "thermal_expansion_along_c_at_300_K_by_a_learned_potential_in_10⁻⁶/K": null}, "structure": {"cell": {"a": 5.87, "b": 11.734, "c": 8.187}, "sites": [["Pb", "4g", 0.2062, 0.1301, 0], ["Pb", "4h", 0.1994, 0.1246, 0.5], ["Hf", "8i", 0.2413, 0.3762, 0.2504], ["O", "4e", 0, 0, 0.2927], ["O", "4f", 0, 0.5, 0.2683], ["O", "4g", 0.2039, 0.9017, 0], ["O", "4h", 0.2273, 0.8465, 0.5], ["O", "8i", 0.0286, 0.2394, 0.2221]], "relaxed_in": "r²SCAN", "starting_structure": "a measured one from the Crystallography Open Database"}, "notes_on_the_results": {"notes": ["Thermal expansion, quasi-harmonic to first order, in the learned potential PET-OMat, which learned PBE. The potential itself relaxed the crystal, to 14.30 Å³ per atom, and every value here is for that structure, which DFT didn't relax. The expansion isn't settled, since some modes change so steeply with strain that the approximation fails by 300 K, as it does near a soft mode or in a very anharmonic crystal. Taken at face value it gives a mean linear coefficient of 6.8 × 10⁻⁶/K. The numbers that follow may be far off, and aren't counted as results. The phonons are on a dense mesh, with the crystal pulled and pushed a little. The axes are those of its cell in Pbam, with a = 5.89, b = 11.78 and c = 8.24 Å. The values along them are very unsure: the length of our pulls alone can part two equivalent directions by 10 × 10⁻⁶/K, as it did when hcp Zr was treated as orthorhombic. It leaves out electrons, spins, defects, melting and other changes of phase, and any anharmonicity beyond the modes' shift with strain.", "At 300 K the mean linear coefficient is 6.8 × 10⁻⁶/K: 2.5 along a, −1.6 along b and 19.7 along c. The mean coefficient is 4.9 at 100 K, 6.1 at 200 K, 7.3 at 400 K, 7.5 at 500 K and 7.7 at 700 K. By 1000 K its length along an axis has changed by over 1.7%, beyond which this first-order theory isn't trusted. At face value, and if the crystal stays solid, it gives an average of 7.6 from 300 to 1000 K, which isn't counted as a result. The modes and the stiffness are kept as at 0 K, so a real crystal's coefficient usually rises further when hot.", "At 300 K the coefficient is the mean Grüneisen parameter, 1.03, times the heat capacity, 2.45 J/(K cm³), over three times the bulk modulus, 122.6 GPa by Reuss's bound, all at the volume that zero-point motion gives at 0 K. The first two multiply to the thermal pressure coefficient, by which the pressure rises at fixed volume: 2.52 MPa/K.", "The lowest third of the modes, at 75 cm⁻¹ on average and with 56% of their kinetic energy on Pb, have a Grüneisen parameter of 1.75, and add 4.5 × 10⁻⁶/K to the mean coefficient. For the middle third (214 cm⁻¹, 67% on O) those are 0.30 and 0.7, and for the highest (488 cm⁻¹, 98% on O) 0.95 and 1.6.", "If the cell were held, the thermal pressure would grow by 1.46 along a, 1.46 along b and 4.81 along c, in MPa/K. The compliances that turn that into strain, at the volume of 0 K, are S₁₁ = 6.22, S₂₂ = 4.85, S₃₃ = 4.76, S₁₂ = −1.65, S₁₃ = −0.88 and S₂₃ = −1.31 per TPa.", "Zero-point motion changes the static crystal's volume by +0.38%, and warming to 300 K by a further +0.47%. That takes the bulk modulus from the static crystal's 125.6 GPa to 119.8. The heat capacity at 300 K is 21.2 J/(K·mol of atoms) at constant volume, and 21.3 at constant pressure."]}, "run_times": {"this_calculation": ["The learned potential PET-OMat, relaxation (40 atoms): 15 s on 4 vCPUs (AMD EPYC).", "The learned potential PET-OMat, relaxation, and quasi-harmonic phonons in supercells (40-atom unit cell): 6.4 min on 16 vCPUs (AMD EPYC).", "Together these used 1.7 vCPU-hours."]}}